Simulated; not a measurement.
{"subject": "A step of wet etching: the Zn–O bond of Zn(OH)(H₂O)₂–OSn(OH)₃, attacked in water by HF₂⁻, with 3 further water molecules", "context": "The cluster is a free molecule that stands for one site of an oxide of In, Ga, Zn or Sn, such as IGZO or ITO, with no lattice to hold it. A metal starts with at most four neighbours here, fewer than it has in many solids, and so may react far more easily than its film. Its levels include its uptake of water, which is taken to be fast, so they aren't like for like with a nonmetal's. It can take up only the case's own few waters, which it shares with any second metal, so it may still have too few. The etchant is met in buffered and dilute HF. Clusters and etchants are crossed systematically, so this needn't be a workable etch, and one step's rate isn't a film's etch rate.", "cluster_smiles": "[OH][Sn]([OH])([OH])[O:2][Zn:1]([OH])(<-[OH2])<-[OH2]", "etchant_smiles": "[F-:3].F", "numbered_atoms": "1 is the centre, 2 leaves it, and 3 or an atom like it attacks. Protons on N, O, S and halogens are free to move, so the names are of the starting forms.", "total_charge": -1, "method": {"search": "A learned potential (OrbMol-v2), with a correction for the solvent that we fitted to DFT, searched at random for the complexes, intermediates and saddles, with protons passing directly or by way of the other molecules. It kept only paths on which the named etchant breaks the named bond, though a water may bind the centre too, and which leave the cluster's other bonds whole. So an attack by another of the molecules, on another bond or on a capping group may be faster. It also left out structures with a further bridge to a metal, which can be much lower. Most of that search ran on a quicker network that we taught to copy the potential, which then refined the lowest. A second search tried more of the waters on each metal, and other ways of sharing them and their protons, at the minima and saddles of the likelier paths, and a third did so again at those that then seemed to decide the barrier. DFT converged those that seemed clearly lower, and ωB97M-V chose among them. B3LYP-D4 binds each of a metal's ligands about 10 kJ/mol more weakly than ωB97M-V. That, and its liking for H₃O⁺, were then allowed for in choosing those forms, the paths and the side wells. All structures are closed shells, so no path by way of radicals, or of the solid's own electrons and holes, was searched.", "structures_and_vibrations": "B3LYP-D4 in PySCF, in a C-PCM continuum of water with SMD's radii (but at least 2 Å for metals), then converged the lowest candidates, followed each saddle downhill to both its ends by relaxations in short steps, and gave the vibrations, by differences of its forces. Its basis is def2-SVP on H to F, and def2-TZVP on heavier atoms without the main groups' f functions, with diffuse functions on N, chalcogens and halogens. Every structure, vibration and energy here is from DFT or beyond. ", "energies": "Final energies are single points by PySCF, in the def2-TZVPD basis with density fitting, in SMD's continuum of water at 25 °C, with SMD18's radii for Br and I and at least 2 Å for each metal. Elements past Kr have def2's scalar-relativistic core potentials, and there is no other relativity, no spin–orbit coupling and no counterpoise correction. The second continuum is C-PCM, with 1.2 times the van der Waals radii (1.32 Å for H, and at least 2.4 Å for metals) and no surface tensions. The values in a vacuum are on the same structures. There most ions with two or more negative charges don't bind their last electrons, which only the basis holds in. CCSD(T) is a composite estimate of its basis limit in a vacuum, with ωB97M-V's solvation energy added: Hartree–Fock in quadruple zeta, MP2's correlation extrapolated from triple and quadruple zeta (both by PySCF), and Psi4's DLPNO-CCSD(T) less its local MP2 in triple zeta, with its normal cut-offs, but for a tight one on pairs and looser ones on triples. The bases are jun-cc-pV(n+d)Z for H, B to F and Al to Cl, cc-pwCVnZ for the d block, and aug-cc-pwCVnZ less its highest diffuse shell for the heavier p block, with core potentials from Cu on. The d block's outer cores and the heavier p block's d shells are correlated, and other cores are frozen. On 14 small reactions of ours, the local approximation was 0.014 eV (0.6% of their mean size) from canonical CCSD(T) on average, and at most 0.04 eV (3%), and bound every complex a little too weakly.", "charges_and_bond_orders": "Charges, Wiberg's bond orders (both in intrinsic atomic orbitals) and frontier levels are ωB97M-V's in SMD. Atoms are numbered by their lines in that point's own structure, and angles are in degrees.", "free_energies": "A free energy adds to each method's energy the zero-point and thermal terms of a rigid rotor and harmonic oscillator, with Grimme's free-rotor entropy for soft modes, at 1 mol/L. Each state is the lowest arrangement that was found for it, with no symmetry number or entropy of conformers, so values are for one bond. Changes of conformer and of hydrogen bonds, the moves of protons away from an intermediate's centre or within the reactants' and products' complexes, and a metal's uptake of water are all taken to be fast.", "barriers_and_rates": "The barrier is the largest rise in free energy along the path, from the separate reactants, their complex, or any intermediate that is reached before that rise's top. B3LYP-D4, with estimated thermal terms, judges which minima off the path are so reached. But where such a minimum seemed deep enough to raise the barrier, and its way in lay within about 30 kJ/mol of that top, ωB97M-V at 25 °C settles it for all methods. Every method's barrier is along the path that is lowest by ωB97M-V, which needn't be its own lowest. Rates are Eyring's, with no tunnelling or recrossing. The continuum is that of pure water at 25 °C at every temperature, which is a rough stand-in for a hot or concentrated bath, and its own entropy is counted in the energy. Bringing molecules together costs a gas's entropy here, so a barrier from the separate reactants probably grows too fast with temperature, by roughly 15 kJ/mol in 100 K, and these rates give no reliable activation energy."}, "known_errors": "These calculations missed their check against measurements, in every method. On 31 measured rates of molecules in water, ωB97M-V's barriers are 13 kJ/mol (17%) off on average, which is over a hundredfold in rate. It orders 49 of 53 clearly different pairs of molecules' rates rightly, but its differences are about as far off as the measured ones are large. Against 19 etch rates of Si, Ge and their compounds, each taken as one site's barrier, it's 27 kJ/mol (30%) off, and orders only 16 of 21 clear pairs rightly, so it doesn't predict selectivities. Its 22 activation energies are 30 kJ/mol (51%) too low on average. No molecule tested an oxidation, fluoride's attack on Si, or any bond of Si or Ge but Si–O, and nothing tested HfO₂, ZrO₂, a low-k film or any III–V compound but AlN. For metals, ωB97M-V's barriers are 15 kJ/mol (29%) too low on average for eight exchanges on dissolved Al and Ga. Against nine etch rates of metals' oxides they are 44 (54%) too low, and order only 8 of 14 clear pairs rightly. In our own tests, three new searches in place of the one, with an earlier and less thorough way of following them up, moved 102 barriers by 4 kJ/mol (6%) on average, 13 of them by over 10, and by at most 26. Converging and vibrating the structures again in a triple-zeta basis on every atom moved 21 smaller cases' barriers by 1.2 kJ/mol (1.4%) on average, and by at most 4. The forces leave out the grid's response. Adding it, on a finer grid, moved 34 structures' free energies by 0.3 kJ/mol on average (0.4% of a typical barrier), and by at most 3.", "separate_reactants": {"about": "The zero of every level is the cluster alone at 1 mol/L, and the etchant together with its waters at 1 mol/L, each in the continuum. Its metal has taken up no more water there, so the other levels include any that it then binds. The etchant's waters are arranged as in a further search, for forms with fewer hydrogen bonds, whose softer vibrations lower the free energy. ", "cluster": {"centre": "Zn2", "centre's_charge": 1.55, "centre's_neighbours": [{"atoms": "Zn2–O5", "group": "O(Sn), which leaves", "length_ang": 1.94, "bond_order": 0.2, "charge": -1.22, "hydrogen_bonds_accepted": 0}, {"atoms": "Zn2–O1", "group": "OH", "length_ang": 1.889, "bond_order": 0.28, "charge": -1.2, "hydrogen_bonds_accepted": 0, "angle_from_the_leaving_atom": 133}, {"atoms": "Zn2–O3", "group": "OH₂", "length_ang": 2.127, "bond_order": 0.11, "charge": -0.83, "hydrogen_bonds_accepted": 0, "angle_from_the_leaving_atom": 100}, {"atoms": "Zn2–O4", "group": "OH₂", "length_ang": 2.114, "bond_order": 0.1, "charge": -0.83, "hydrogen_bonds_accepted": 0, "angle_from_the_leaving_atom": 101}], "highest_filled_eV": -10.259, "lowest_empty_eV": -0.176}, "etchant_with_its_waters": {"molecules": "HF₂⁻ + 3 H₂O", "highest_filled_eV": -11.33, "imaginary_modes_counted_as_real_per_cm": ["52i"]}}, "mechanism": "binding first: the metal takes a new group, beside its waters or in place of one, and the bond breaks afterwards", "lowest_path_found": [{"point": "the reactants' complex", "molecules": "SnZnH₁₅O₁₀⁺ + 2 F⁻", "free_energy_at_25_C_kJ_per_mol": {"ωB97M-V": -90.4, "PBE0-D3(BJ)": -81.3, "r²SCAN-D4": -106.6, "LC-ωPBE-D3(BJ)": -84.8, "ωB97M-V in C-PCM": -115.6}, "energy_without_thermal_terms_by_ωB97M-V_kJ_per_mol": -185.8, "centre": "Zn6", "centre's_charge": 1.56, "centre's_neighbours": [{"atoms": "Zn6–O5", "group": "OH(Sn), which leaves", "length_ang": 2.005, "bond_order": 0.16, "charge": -1.01, "hydrogen_bonds_accepted": 0}, {"atoms": "Zn6–O7", "group": "OH₂", "length_ang": 2.06, "bond_order": 0.13, "charge": -0.85, "hydrogen_bonds_accepted": 0, "angle_from_the_leaving_atom": 109}, {"atoms": "Zn6–O8", "group": "OH₂", "length_ang": 2.032, "bond_order": 0.16, "charge": -0.87, "hydrogen_bonds_accepted": 0, "angle_from_the_leaving_atom": 131}, {"atoms": "Zn6–O13", "group": "OH₂", "length_ang": 2.147, "bond_order": 0.12, "charge": -0.87, "hydrogen_bonds_accepted": 0, "angle_from_the_leaving_atom": 91}, {"atoms": "Zn6–O14", "group": "OH₂", "length_ang": 2.141, "bond_order": 0.11, "charge": -0.84, "hydrogen_bonds_accepted": 0, "angle_from_the_leaving_atom": 88}]}, {"point": "saddle 1", "what": "Between the two ends of its descents, Zn6–F10 forms.", "unstable_mode_per_cm": "109i", "that_mode_mostly_changes": ["Zn6–F10"], "free_energy_at_25_C_kJ_per_mol": {"ωB97M-V": -77.3, "PBE0-D3(BJ)": -66.4, "r²SCAN-D4": -93.3, "LC-ωPBE-D3(BJ)": -70.1, "ωB97M-V in C-PCM": -89.4}, "energy_without_thermal_terms_by_ωB97M-V_kJ_per_mol": -175.2, "centre": "Zn6", "centre's_charge": 1.57, "centre's_neighbours": [{"atoms": "Zn6–O5", "group": "OH(Sn), which leaves", "length_ang": 1.967, "bond_order": 0.18, "charge": -1.0, "hydrogen_bonds_accepted": 0}, {"atoms": "Zn6–O7", "group": "OH₂", "length_ang": 2.062, "bond_order": 0.13, "charge": -0.85, "hydrogen_bonds_accepted": 0, "angle_from_the_leaving_atom": 92}, {"atoms": "Zn6–O8", "group": "OH₂", "length_ang": 2.031, "bond_order": 0.16, "charge": -0.86, "hydrogen_bonds_accepted": 0, "angle_from_the_leaving_atom": 130}, {"atoms": "Zn6–F10", "group": "F", "length_ang": 2.557, "bond_order": 0.04, "charge": -0.73, "hydrogen_bonds_accepted": 3, "angle_from_the_leaving_atom": 82}, {"atoms": "Zn6–O13", "group": "OH₂", "length_ang": 2.013, "bond_order": 0.16, "charge": -0.84, "hydrogen_bonds_accepted": 0, "angle_from_the_leaving_atom": 115}]}, {"point": "intermediate 1", "what": "an intermediate with the bond whole, and a new group other than water on the metal", "molecules": "SnZnH₁₁O₈F + F⁻ + 2 H₂O", "free_energy_at_25_C_kJ_per_mol": {"ωB97M-V": -108.7, "PBE0-D3(BJ)": -102.0, "r²SCAN-D4": -121.1, "LC-ωPBE-D3(BJ)": -105.7, "ωB97M-V in C-PCM": -127.8}, "energy_without_thermal_terms_by_ωB97M-V_kJ_per_mol": -192.3, "centre": "Zn6", "centre's_charge": 1.58, "centre's_neighbours": [{"atoms": "Zn6–O5", "group": "OH(Sn), which leaves", "length_ang": 1.967, "bond_order": 0.17, "charge": -1.0, "hydrogen_bonds_accepted": 0}, {"atoms": "Zn6–O8", "group": "OH₂", "length_ang": 2.018, "bond_order": 0.15, "charge": -0.89, "hydrogen_bonds_accepted": 0, "angle_from_the_leaving_atom": 99}, {"atoms": "Zn6–F10", "group": "F", "length_ang": 1.901, "bond_order": 0.18, "charge": -0.82, "hydrogen_bonds_accepted": 1, "angle_from_the_leaving_atom": 116}, {"atoms": "Zn6–O14", "group": "OH₂", "length_ang": 2.018, "bond_order": 0.15, "charge": -0.85, "hydrogen_bonds_accepted": 0, "angle_from_the_leaving_atom": 109}]}, {"point": "saddle 2", "what": "Between the two ends of its descents, Zn6–F11 forms.", "unstable_mode_per_cm": "104i", "that_mode_mostly_changes": ["Zn6–F11"], "free_energy_at_25_C_kJ_per_mol": {"ωB97M-V": -92.6, "PBE0-D3(BJ)": -80.9, "r²SCAN-D4": -104.7, "LC-ωPBE-D3(BJ)": -85.1, "ωB97M-V in C-PCM": -110.7}, "energy_without_thermal_terms_by_ωB97M-V_kJ_per_mol": -182.7, "centre": "Zn6", "centre's_charge": 1.58, "centre's_neighbours": [{"atoms": "Zn6–O5", "group": "OH(Sn), which leaves", "length_ang": 1.979, "bond_order": 0.17, "charge": -0.99, "hydrogen_bonds_accepted": 0}, {"atoms": "Zn6–O8", "group": "OH₂", "length_ang": 2.04, "bond_order": 0.14, "charge": -0.86, "hydrogen_bonds_accepted": 0, "angle_from_the_leaving_atom": 107}, {"atoms": "Zn6–F10", "group": "F", "length_ang": 1.904, "bond_order": 0.19, "charge": -0.82, "hydrogen_bonds_accepted": 1, "angle_from_the_leaving_atom": 122}, {"atoms": "Zn6–F11", "group": "F", "length_ang": 2.572, "bond_order": 0.04, "charge": -0.7, "hydrogen_bonds_accepted": 3, "angle_from_the_leaving_atom": 85}, {"atoms": "Zn6–O14", "group": "OH₂", "length_ang": 2.084, "bond_order": 0.12, "charge": -0.85, "hydrogen_bonds_accepted": 0, "angle_from_the_leaving_atom": 100}]}, {"point": "intermediate 2", "what": "an intermediate with the bond whole, and a new group other than water on the metal", "molecules": "SnZnH₁₁O₈F₂⁻ + 2 H₂O", "free_energy_at_25_C_kJ_per_mol": {"ωB97M-V": -114.3, "PBE0-D3(BJ)": -97.6, "r²SCAN-D4": -123.9, "LC-ωPBE-D3(BJ)": -102.2, "ωB97M-V in C-PCM": -135.5}, "energy_without_thermal_terms_by_ωB97M-V_kJ_per_mol": -202.2, "centre": "Zn6", "centre's_charge": 1.58, "centre's_neighbours": [{"atoms": "Zn6–O5", "group": "OH(Sn), which leaves", "length_ang": 2.031, "bond_order": 0.14, "charge": -0.99, "hydrogen_bonds_accepted": 0}, {"atoms": "Zn6–O9", "group": "OH₂", "length_ang": 2.151, "bond_order": 0.12, "charge": -0.84, "hydrogen_bonds_accepted": 0, "angle_from_the_leaving_atom": 92}, {"atoms": "Zn6–F10", "group": "F", "length_ang": 1.978, "bond_order": 0.14, "charge": -0.78, "hydrogen_bonds_accepted": 1, "angle_from_the_leaving_atom": 108}, {"atoms": "Zn6–F11", "group": "F", "length_ang": 1.952, "bond_order": 0.16, "charge": -0.81, "hydrogen_bonds_accepted": 1, "angle_from_the_leaving_atom": 121}, {"atoms": "Zn6–O14", "group": "OH₂", "length_ang": 2.158, "bond_order": 0.11, "charge": -0.84, "hydrogen_bonds_accepted": 0, "angle_from_the_leaving_atom": 90}]}, {"point": "saddle 3", "what": "Between the two ends of its descents, Zn6–O5 breaks.", "unstable_mode_per_cm": "44i", "that_mode_mostly_changes": ["O5–Zn6"], "free_energy_at_25_C_kJ_per_mol": {"ωB97M-V": -74.9, "PBE0-D3(BJ)": -63.1, "r²SCAN-D4": -86.8, "LC-ωPBE-D3(BJ)": -65.9, "ωB97M-V in C-PCM": -90.2}, "energy_without_thermal_terms_by_ωB97M-V_kJ_per_mol": -168.5, "centre": "Zn6", "centre's_charge": 1.59, "centre's_neighbours": [{"atoms": "Zn6–O5", "group": "OH(Sn), which leaves", "length_ang": 3.092, "bond_order": 0, "charge": -0.91, "hydrogen_bonds_accepted": 1}, {"atoms": "Zn6–O8", "group": "OH₂", "length_ang": 2.009, "bond_order": 0.16, "charge": -0.86, "hydrogen_bonds_accepted": 0, "angle_from_the_leaving_atom": 71}, {"atoms": "Zn6–F10", "group": "F", "length_ang": 1.909, "bond_order": 0.17, "charge": -0.89, "hydrogen_bonds_accepted": 0, "angle_from_the_leaving_atom": 172}, {"atoms": "Zn6–F11", "group": "F", "length_ang": 1.944, "bond_order": 0.15, "charge": -0.75, "hydrogen_bonds_accepted": 2, "angle_from_the_leaving_atom": 79}, {"atoms": "Zn6–O14", "group": "OH₂", "length_ang": 2.024, "bond_order": 0.15, "charge": -0.84, "hydrogen_bonds_accepted": 0, "angle_from_the_leaving_atom": 74}]}, {"point": "the products' complex", "molecules": "SnH₇O₆⁻ + ZnH₄O₂F₂ + 2 H₂O", "free_energy_at_25_C_kJ_per_mol": {"ωB97M-V": -86.1, "PBE0-D3(BJ)": -77.2, "r²SCAN-D4": -98.4, "LC-ωPBE-D3(BJ)": -79.2, "ωB97M-V in C-PCM": -106.4}, "energy_without_thermal_terms_by_ωB97M-V_kJ_per_mol": -181.1, "centre": "Zn6", "centre's_charge": 1.59, "centre's_neighbours": [{"atoms": "Zn6–O5", "group": "OH(Sn), which leaves", "length_ang": 3.702, "bond_order": 0, "charge": -0.91, "hydrogen_bonds_accepted": 1}, {"atoms": "Zn6–O8", "group": "OH₂", "length_ang": 2.033, "bond_order": 0.15, "charge": -0.85, "hydrogen_bonds_accepted": 0}, {"atoms": "Zn6–F10", "group": "F", "length_ang": 1.937, "bond_order": 0.15, "charge": -0.8, "hydrogen_bonds_accepted": 1}, {"atoms": "Zn6–F11", "group": "F", "length_ang": 1.885, "bond_order": 0.2, "charge": -0.88, "hydrogen_bonds_accepted": 0}, {"atoms": "Zn6–O12", "group": "OH₂", "length_ang": 2.013, "bond_order": 0.15, "charge": -0.88, "hydrogen_bonds_accepted": 0}]}], "barrier": {"at_25_C_kJ_per_mol": {"ωB97M-V": 39.4, "PBE0-D3(BJ)": 38.9, "r²SCAN-D4": 37.1, "LC-ωPBE-D3(BJ)": 39.8, "ωB97M-V in C-PCM": 45.3}, "range_over_the_methods_kJ_per_mol": 8.2, "that_range_as_percent_of_ωB97M-V's_barrier": 21, "by_ωB97M-V_it_runs": "from intermediate 2 to saddle 3", "its_parts_by_ωB97M-V_kJ_per_mol": {"energy_in_a_vacuum": 49.5, "the_continuum": -15.8, "zero_point_energy": 1.5, "thermal_enthalpy": -4.0, "minus_T_times_entropy": 8.2}, "the_same_rise_by_the_structures'_B3LYP-D4_kJ_per_mol": 35.2}, "rates": [{"celsius": 25, "barrier_by_ωB97M-V_kJ_per_mol": 39.4, "log10_of_the_rate_per_second_with_1_mol_per_L_of_etchant": {"ωB97M-V": 5.9, "PBE0-D3(BJ)": 6.0, "r²SCAN-D4": 6.3, "LC-ωPBE-D3(BJ)": 5.8, "ωB97M-V in C-PCM": 4.9}}, {"celsius": 80, "barrier_by_ωB97M-V_kJ_per_mol": 40.9, "log10_of_the_rate_per_second_with_1_mol_per_L_of_etchant": {"ωB97M-V": 6.8, "PBE0-D3(BJ)": 6.9, "r²SCAN-D4": 7.2, "LC-ωPBE-D3(BJ)": 6.8, "ωB97M-V in C-PCM": 5.9}}], "another_path": {"mechanism": "binding first: the metal takes a new group, beside its waters or in place of one, and the bond breaks afterwards", "points": ["the reactants' complex", "saddle 1", "intermediate 1", {"point": "saddle 4", "what": "Between the two ends of its descents, Zn6–O5 breaks.", "unstable_mode_per_cm": "59i", "that_mode_mostly_changes": ["O5–Zn6"], "free_energy_at_25_C_kJ_per_mol": {"ωB97M-V": -71.8, "PBE0-D3(BJ)": -56.1, "r²SCAN-D4": -84.8, "LC-ωPBE-D3(BJ)": -61.1, "ωB97M-V in C-PCM": -94.7}, "energy_without_thermal_terms_by_ωB97M-V_kJ_per_mol": -168.5, "centre": "Zn6", "centre's_charge": 1.57, "centre's_neighbours": [{"atoms": "Zn6–O5", "group": "OH(Sn), which leaves", "length_ang": 2.817, "bond_order": 0, "charge": -0.93, "hydrogen_bonds_accepted": 1}, {"atoms": "Zn6–O8", "group": "OH₂", "length_ang": 2.079, "bond_order": 0.13, "charge": -0.85, "hydrogen_bonds_accepted": 0, "angle_from_the_leaving_atom": 90}, {"atoms": "Zn6–F10", "group": "F", "length_ang": 1.921, "bond_order": 0.17, "charge": -0.89, "hydrogen_bonds_accepted": 0, "angle_from_the_leaving_atom": 164}, {"atoms": "Zn6–O12", "group": "OH₂", "length_ang": 2.135, "bond_order": 0.12, "charge": -0.84, "hydrogen_bonds_accepted": 0, "angle_from_the_leaving_atom": 60}, {"atoms": "Zn6–O13", "group": "OH₂", "length_ang": 2.134, "bond_order": 0.12, "charge": -0.84, "hydrogen_bonds_accepted": 0, "angle_from_the_leaving_atom": 78}, {"atoms": "Zn6–O14", "group": "OH₂", "length_ang": 2.127, "bond_order": 0.12, "charge": -0.84, "hydrogen_bonds_accepted": 0, "angle_from_the_leaving_atom": 82}]}, "the products' complex"], "barrier_at_25_C_kJ_per_mol": {"ωB97M-V": 42.4, "PBE0-D3(BJ)": 45.9, "r²SCAN-D4": 39.1, "LC-ωPBE-D3(BJ)": 44.6, "ωB97M-V in C-PCM": 40.8}}, "net_reaction": {"about": "That bond's reaction with the neutral reagent, between separate molecules in the continuum with no explicit water, each at 1 mol/L but for water, which is pure. Against eight measured equilibria, ωB97M-V's net reactions are 28 kJ/mol (109%) too favourable for the four in which HF replaces a borate's OH, and 6 (47%) off on average for the rest. Against the NBS tables (Wagman et al., J. Phys. Chem. Ref. Data 11, Suppl. 2, 1982), ωB97M-V in SMD hydrates a lone HF 14 kJ/mol (43%) too weakly, and a water 4 kJ/mol (16%) too strongly, which by itself makes the side with HF too high.", "smiles": "F + [OH][Zn](<-[OH2])(<-[OH2])[O][Sn]([OH])([OH])[OH] >> [OH][Sn]([OH])([OH])[OH] + [OH][Zn](<-[OH2])(<-[OH2])[F]", "free_energy_at_25_C_kJ_per_mol": {"ωB97M-V": -55.0, "PBE0-D3(BJ)": -50.2, "r²SCAN-D4": -49.7, "LC-ωPBE-D3(BJ)": -56.8, "CCSD(T)": -50.6, "ωB97M-V in C-PCM": -45.5}, "energy_without_thermal_terms_by_ωB97M-V_kJ_per_mol": -18.6}, "starts_in_the_search": 11077, "series": ["Zn(OH)(H₂O)₂ bound to a metal through O, in which what changes is the group that leaves", "Zn(OH)(H₂O)₂–OSn(OH)₃ with each etchant"], "structures_ang": {"the separate cluster": ["O 1.098 -1.063 3.352", "Zn 0.649 -0.524 1.598", "O 0.234 1.559 1.479", "O -1.304 -1.234 1.210", "O 1.498 -0.805 -0.123", "Sn 0.524 -0.113 -1.642", "O 1.264 -0.214 -3.478", "O -1.283 -0.991 -1.502", "O 0.291 1.840 -1.240", "H 2.000 -0.791 3.575", "H 0.158 1.841 0.530", "H -0.598 1.819 1.905", "H -2.008 -0.744 1.663", "H -1.501 -1.165 0.239", "H 1.357 -1.136 -3.773", "H -1.971 -0.546 -2.026", "H -0.407 2.266 -1.766"], "the reactants' complex": ["O -2.018 -0.996 -0.266", "Sn -1.747 0.731 0.848", "O -1.462 2.275 2.159", "O -1.894 1.872 -0.874", "O 0.328 0.584 0.542", "Zn 1.170 -0.217 -1.092", "O -0.155 -1.556 -1.926", "O 2.976 0.099 -1.968", "O -3.723 0.635 1.357", "F 4.520 -1.074 -0.480", "F 1.149 -1.075 2.461", "O -1.305 -0.689 2.572", "O 2.103 -1.736 0.105", "O 0.304 1.381 -2.224", "H -2.928 -1.051 -0.597", "H -0.546 2.587 2.104", "H -1.980 2.814 -0.658", "H -0.969 -1.413 -1.322", "H 3.203 1.033 -2.090", "H 3.718 -0.337 -1.379", "H -3.947 1.347 1.975", "H 0.736 0.116 1.307", "H 0.122 -2.475 -1.791", "H -1.786 -1.527 2.469", "H -0.306 -0.931 2.596", "H 1.833 -1.584 1.051", "H 3.088 -1.575 0.036", "H -0.569 1.626 -1.779", "H 0.084 1.140 -3.137"], "saddle 1": ["O -2.023 -0.785 -1.077", "Sn -2.084 0.805 0.257", "O -1.801 2.186 1.743", "O -2.941 2.067 -1.106", "O -0.108 1.260 -0.447", "Zn 1.123 -0.207 -0.893", "O 0.051 -0.686 -2.588", "O 1.264 -2.068 -0.094", "O -3.855 0.188 1.073", "F 1.535 -0.138 1.629", "F -1.073 -2.783 0.498", "O -1.022 -0.531 1.723", "O 3.011 0.358 -1.305", "O 3.846 0.851 1.125", "H -1.800 -1.612 -0.591", "H -2.174 3.037 1.463", "H -2.255 2.530 -1.610", "H -0.862 -0.757 -2.126", "H 1.572 -1.765 0.789", "H 0.330 -2.435 0.092", "H -4.255 -0.494 0.512", "H 0.300 1.889 0.168", "H 0.245 -1.563 -2.953", "H -1.069 -1.472 1.369", "H -0.039 -0.325 1.769", "H 3.084 1.135 -1.882", "H 3.473 0.595 -0.438", "H 4.541 0.256 1.446", "H 2.982 0.463 1.455"], "intermediate 1": ["O 2.130 0.565 2.339", "Sn 0.607 -0.531 1.521", "O -0.939 -1.509 0.575", "O 1.925 -1.983 0.883", "O 0.789 0.580 -0.265", "Zn -0.265 0.551 -1.926", "O 0.040 -1.410 3.284", "O -2.065 0.066 -1.155", "O -0.785 1.144 2.081", "F -0.253 2.161 -2.938", "F -2.444 2.009 0.452", "O 1.695 -2.731 -1.639", "O -1.334 3.873 -1.122", "O 0.303 -1.035 -3.036", "H 1.799 1.419 2.655", "H -2.326 0.846 -0.574", "H 2.841 -1.745 1.094", "H -1.495 -1.967 1.224", "H -1.779 -0.628 -0.479", "H 1.617 1.082 -0.289", "H -1.474 1.496 1.399", "H -1.279 0.929 2.889", "H 0.646 -1.144 3.993", "H 1.269 -3.601 -1.613", "H 1.783 -2.447 -0.677", "H -0.927 3.322 -1.826", "H -1.749 3.213 -0.516", "H 0.818 -0.817 -3.829", "H 0.852 -1.704 -2.506"], "saddle 2": ["O 1.906 0.649 2.543", "Sn 0.561 -0.594 1.627", "O -0.945 -1.684 0.735", "O 1.954 -1.951 0.933", "O 0.738 0.530 -0.170", "Zn -0.570 0.656 -1.649", "O 0.130 -1.503 3.406", "O -2.234 -0.379 -1.082", "O -1.031 0.914 2.073", "F -0.589 2.134 -2.851", "F -2.009 1.939 0.055", "O 1.698 -2.558 -1.635", "O -1.229 4.150 -1.182", "O 0.196 -0.808 -2.919", "H 2.192 1.343 1.929", "H -2.628 0.368 -0.579", "H 2.854 -1.665 1.152", "H -1.488 -2.121 1.409", "H -1.838 -0.974 -0.357", "H 1.629 0.402 -0.531", "H -0.699 1.619 2.653", "H -1.435 1.379 1.241", "H 0.720 -1.178 4.104", "H 1.301 -3.442 -1.653", "H 1.801 -2.334 -0.662", "H -0.923 3.596 -1.933", "H -1.573 3.448 -0.580", "H 0.740 -0.455 -3.640", "H 0.772 -1.479 -2.436"], "intermediate 2": ["O -1.576 -1.541 -3.318", "Sn -0.886 -0.245 -1.889", "O -1.095 1.394 -3.086", "O -2.729 0.055 -1.025", "O -0.151 0.850 -0.245", "Zn -0.472 0.433 1.716", "O 1.107 -0.595 -2.318", "O -0.762 -2.096 -0.557", "O 1.597 -0.068 2.025", "F -0.942 -1.483 1.867", "F -0.323 1.830 3.071", "O 2.597 -1.225 -0.200", "O 2.204 2.490 2.960", "O -2.575 0.843 1.458", "H -1.624 -2.441 -2.960", "H -0.266 1.573 -3.555", "H -3.339 -0.669 -1.234", "H -0.843 -1.901 0.440", "H 0.094 -2.540 -0.672", "H 0.795 1.017 -0.376", "H 2.015 -0.441 1.203", "H 2.064 -0.997 -1.016", "H 1.189 -1.216 -3.058", "H 3.510 -0.982 -0.413", "H 2.080 0.754 2.260", "H -2.754 1.795 1.470", "H 1.229 2.350 3.100", "H -2.736 0.548 0.506", "H 2.591 2.507 3.847"], "saddle 3": ["O -1.190 1.160 -3.403", "Sn 0.047 0.714 -1.832", "O 1.604 1.426 -2.953", "O -0.376 2.492 -0.821", "O 1.182 0.264 -0.171", "Zn -0.433 0.198 2.465", "O 0.221 -1.294 -2.269", "O -0.475 2.058 1.708", "O -1.907 0.008 -0.808", "F -1.293 0.378 4.160", "F -1.392 -1.132 1.421", "O -0.152 -2.997 -0.165", "O 2.234 -1.911 0.837", "O 1.404 -0.534 2.900", "H -2.088 0.837 -3.236", "H 2.441 1.292 -2.484", "H -1.142 2.948 -1.203", "H -1.159 2.618 2.107", "H -0.487 2.239 0.696", "H 1.536 1.069 0.234", "H -2.474 0.766 -0.590", "H -1.745 -0.461 0.063", "H -0.346 -1.518 -3.023", "H -0.039 -2.415 -0.962", "H -0.636 -2.424 0.466", "H 1.438 -1.008 3.746", "H 1.959 -1.084 0.344", "H 1.759 -1.164 2.191", "H 1.509 -2.527 0.583"], "the products' complex": ["O -2.288 -1.219 -1.046", "Sn -1.092 -1.129 0.651", "O -0.926 -3.144 0.973", "O -1.488 1.098 0.446", "O 0.322 -0.546 2.044", "Zn 1.776 2.248 0.098", "O 0.495 -1.093 -0.723", "O 1.061 1.290 -1.546", "O -2.645 -1.117 1.985", "F 0.235 2.873 1.092", "F 3.061 3.559 -0.330", "O 2.428 0.746 1.269", "O -1.757 1.115 -2.270", "O 3.133 -1.353 -0.287", "H -3.220 -1.310 -0.794", "H -0.182 -3.504 0.469", "H -0.811 1.762 0.776", "H 0.200 1.607 -1.880", "H 0.856 0.334 -1.259", "H -1.643 1.326 -0.503", "H -2.530 1.523 -2.687", "H -3.035 -0.232 2.027", "H 0.236 -1.599 -1.509", "H 2.872 0.034 0.738", "H 1.601 0.275 1.632", "H -2.043 0.200 -1.991", "H 2.153 -1.391 -0.452", "H -0.107 -0.207 2.845", "H 3.338 -2.146 0.231"], "saddle 4": ["O -2.006 -0.305 -0.369", "Sn -1.019 1.523 -0.358", "O -2.836 2.378 -0.763", "O -1.050 1.581 1.707", "O 0.838 0.659 -0.155", "Zn 1.002 -1.802 1.206", "O -0.169 3.358 -0.729", "O -0.733 -2.428 0.247", "O -0.739 1.002 -2.593", "F 1.578 -3.285 2.283", "F 1.112 -0.709 -2.484", "O 2.460 -0.287 1.571", "O 2.002 -2.239 -0.627", "O -0.236 -0.763 2.589", "H 1.669 -1.677 -1.395", "H -0.537 -2.922 -0.564", "H -1.923 1.826 2.049", "H -2.721 3.325 -0.932", "H -1.261 -1.601 -0.045", "H 1.098 0.223 -0.994", "H -0.005 0.298 -2.657", "H -0.431 1.764 -3.111", "H 0.794 3.286 -0.638", "H 1.948 0.329 0.959", "H 2.372 0.084 2.464", "H -2.559 -0.401 -1.158", "H 2.957 -2.077 -0.579", "H -0.575 0.135 2.270", "H -1.030 -1.275 2.805"]}, "run_times": ["search by a learned potential (OrbMol-v2) plus a model of solvation (29 atoms): 923 s on 32 vCPUs (AMD EPYC).", "convergence of saddles, with the descents to their ends, by B3LYP-D4 in C-PCM water, in PySCF, 6 runs (29 atoms): 667 to 1,041 s each on 16 vCPUs (AMD EPYC, Intel Xeon).", "relaxation of the lowest candidates by B3LYP-D4 in C-PCM water, in PySCF, 7 runs (29 atoms): 255 to 811 s each on 16 vCPUs (AMD EPYC, Intel Xeon).", "search by a learned potential (OrbMol-v2) plus a model of solvation, 5 runs (12 to 29 atoms): 138 to 2,301 s each on 16 vCPUs (AMD EPYC).", "vibrations by B3LYP-D4 in C-PCM water, in PySCF, 9 runs (29 atoms): 708 to 1,325 s each on 32 vCPUs (AMD EPYC, Intel Xeon).", "def2-TZVPD single points in PySCF, in four functionals in SMD water, and in ωB97M-V also in C-PCM and a vacuum, 13 runs (29 atoms): 877 to 1,210 s each on 8 vCPUs (AMD EPYC, Intel Xeon).", "relaxation of the lowest candidates by B3LYP-D4 in C-PCM water, in PySCF (17 atoms): 304 s on 8 vCPUs (AMD EPYC).", "vibrations by B3LYP-D4 in C-PCM water, in PySCF (17 atoms): 449 s on 16 vCPUs (AMD EPYC).", "relaxation of the lowest candidates by B3LYP-D4 in C-PCM water, in PySCF, 7 runs (2 to 12 atoms): 12 to 272 s each on 4 vCPUs (AMD EPYC, Intel Xeon).", "vibrations by B3LYP-D4 in C-PCM water, in PySCF, 6 runs (2 to 12 atoms): 7 to 189 s each on 4 vCPUs (AMD EPYC, Intel Xeon).", "def2-TZVPD single points in PySCF, in four functionals in SMD water, and in ωB97M-V also in C-PCM and a vacuum, 6 runs (2 to 17 atoms): 11 to 752 s each on 4 vCPUs (AMD EPYC, Intel Xeon).", "search by a learned potential (OrbMol-v2) plus a model of solvation, 3 runs (2 to 10 atoms): 11 to 288 s each on 4 vCPUs (AMD EPYC)."]}